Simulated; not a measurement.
{"formula": "Ti3Ga", "space_group": "Pm-3n", "property": "a calculation that gave no result", "of": {"calculation": "magnetocrystalline anisotropy", "settings": {"functional": "r2SCAN", "self-consistent": false}}, "method": {"name": "magnetocrystalline anisotropy, for the crystal as relaxed in r²SCAN", "program": "dft"}, "caution": "The crystal's structure or ground state is in some doubt; see the notes after the results.", "structure": {"cell": {"a": 5.064}, "sites": [["Ti", "6c", 0.25, 0, 0.5], ["Ga", "2a", 0, 0, 0]], "relaxed_in": "r²SCAN", "starting_structure": "a calculated one from the Alexandria database"}, "ground_state": {"method": "r²SCAN", "program": "dft", "energy_above_hull_meV_per_atom": 12, "magnetic_order": "antiferromagnetic", "kind_of_order_is_decided_in_this_method": false}, "notes_on_the_results": {"notes": ["The anisotropy is not settled, since the spins' response to spin–orbit coupling could not be solved.", "The remaining notes are on the crystal's structure and ground state.", "The crystal lies 12 meV per atom above another structure of this formula, a measured one (COD 1523233) in space group P6_3/mmc.", "The magnetic order is undecided, since the lowest states are too close to rank with confidence. DFT often gives a metal weak moments that the real one lacks, so this one's may not be real."]}, "run_times": {"this_calculation": ["r²SCAN single point with force-theorem magnetic anisotropy, stopped by an error (16 atoms, 250 k-points, spin-polarised): 37 s on 16 vCPUs (AMD EPYC)."]}}